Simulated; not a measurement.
{"formula": "Cu2Au6Al", "space_group": "Fmmm", "property": "electric field gradients and quadrupole couplings", "method": {"name": "r²SCAN", "program": "dft", "known_error": "These runs use's own PAW data, which differ from the ground state's."}, "notes": ["The gradients are for atoms at rest. Vzz is the tensor's principal value of largest size. A coupling is the size of eQVzz/h, for the isotope's tabulated quadrupole moment Q (Stone, IAEA, INDC(NDS)-0833, 2021). A site's number counts its element's sites in the structure's order.", "Spin–orbit coupling is left out, which can move the gradients at and beside Au. In our tests it moved some heavy elements' by next to nothing, and Bi's in Bi₂Se₃ by over half."], "caution": "Some of these results are doubtful; see the notes after them.", "structure": {"cell": {"a": 4.151, "b": 11.223, "c": 12.244}, "sites": [["Cu", "8i", 0, 0, 0.3293], ["Au", "8h", 0, 0.3502, 0], ["Au", "16m", 0, 0.1548, 0.1655], ["Al", "4a", 0, 0, 0]], "relaxed_in": "r²SCAN", "starting_structure": "a guess, made by putting other elements into another crystal's structure, and relaxing or resizing it with learned potentials"}, "values": {"sites": {"Cu": {"Vzz_1e21_V_per_m2": -0.68, "asymmetry": 0.12, "isotope": "63Cu", "quadrupole_coupling_size_MHz": 3.6, "highest_NQR_line_MHz": 1.8}, "Au1": {"Vzz_1e21_V_per_m2": -7.2, "asymmetry": 0.8, "Vzz_axis": "along c", "isotope": "197Au", "quadrupole_coupling_size_MHz": 95.2, "highest_NQR_line_MHz": 52.5}, "Au2": {"Vzz_1e21_V_per_m2": 5.79, "asymmetry": 0.55, "Vzz_axis": "at 80° to its shortest bond (to Cu)", "isotope": "197Au", "quadrupole_coupling_size_MHz": 76.6, "highest_NQR_line_MHz": 40.1}, "Al": {"Vzz_1e21_V_per_m2": -0.53, "asymmetry": 0.16, "isotope": "27Al", "quadrupole_coupling_size_MHz": 1.9, "highest_NQR_line_MHz": 0.566}}}, "ground_state": {"method": "r²SCAN", "program": "dft", "energy_above_hull_meV_per_atom": 0, "magnetic_order": "none"}, "notes_on_the_results": {"notes": ["By Löwdin's projections in the DFT code, Au1's d orbitals hold 9.72 electrons, and dxy + dx²−y² − (dxz + dyz)/2 − dz² is −0.03, with z along the axis of Vzz; Au2's d orbitals hold 9.74 electrons, and dxy + dx²−y² − (dxz + dyz)/2 − dz² is +0.03, with z along the axis of Vzz. These counts move charge from anions to cations, so they compare only between sites with like neighbours, and to about 0.03 electron. A positive imbalance makes Vzz more positive, but uneven p orbitals, which aren't counted, often outweigh it.", "The gradient at Au1 and Au2 is less sure than the known error says. Those of linear gold(I) were 11 to 38% too small, and those of square-planar gold(III) up to 1.9 mm/s off, most of all where the measured one is near zero.", "At Cu and Al, a coarser mesh of k-points may change the gradient by up to a quarter, or by 0.04 × 10²¹ V/m² where it is small.", "Where the asymmetry is near 1, Vzz's sign and axis say little.", "The remaining notes are on the crystal's structure and ground state.", "Learned potentials relaxed some other structures of this formula and put them higher, and DFT didn't calculate them, so one may still be lower."]}, "run_times": {"this_property": ["r²SCAN single point with electric field gradients (9 atoms, 3,000 k-points): 42 s on 16 vCPUs (Intel Xeon).", "r²SCAN single point with electric field gradients on a coarser k-mesh as a check (9 atoms, 1,296 k-points): 58 s on 4 vCPUs (Intel Xeon).", "r²SCAN single point (9 atoms, 648 k-points): 39 s on 4 vCPUs (AMD EPYC).", "Together these used 18 vCPU-minutes."]}}